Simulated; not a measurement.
{"material": "amorphous Tb₀.₈Si₀.₂O₁.₆ on SiGe", "family": "amorphous insulators on silicon, germanium and other cubic channels", "design": {"channel": "SiGe", "host": "Tb", "guest": "Si", "share": 0.2, "nitrogen": 0}, "what": "one periodic stack of amorphous Tb₀.₈Si₀.₂O₁.₆ and SiGe(001), with two interfaces", "formula": "Tb36Ge44O88Si53", "method": "A stack is periodic, with two abrupt interfaces on SiGe(001), and has no native oxide, interlayer, hydrogen or fixed charge. The insulator has just enough extra anions to take the electrons of the faces' cut bonds. The channel is an unstrained, ordered cell of eight atoms, and not a random alloy. The insulator was melted and quenched between the faces by the learned potential PET-MAD, with every mass set to 25 u, under restraints that keep the channel whole, its back bonds free of anions, the anions apart and the film unpolarised. Then r²SCAN relaxed it for up to about eight steps at one k-point, with the channel's inner planes held, and lined up the two sides by the potentials at their atoms. The insulator's edges are medians over 6 cells of the glass alone, which PET-MAD quenched and r²SCAN relaxed. They are from PBE0 with 1/ε∞ of exact exchange, in one snapshot of PET-MAD's zero-point and 300 K vibrations. The channel's edges are HSE06's at r²SCAN's lattice, with the valence edge raised as spin–orbit coupling raises r²SCAN's. The code is our DFT code, but for the channel's lattice and spin–orbit shift and the glass's ε∞, which are VASP's.", "check_against_measurements": {"summary": "This method failed its check, against internal photoemission from one group on 12 channels and photoemission from seven groups on silicon. Between channels, a change in the insulator's conduction edge over the channel's valence edge was 0.68 eV off (root mean square), where 0.5 was allowed and predicting no change gives 0.70. A change of insulator was 0.69 eV off for electrons, against 0.64, and 0.87 for holes, against 0.92. Without silica, both were about twice as far off as predicting no change. Against internal photoemission, the conduction edges of insulators other than silica lay 0.5 eV too low on silicon, on average, and 0.5 eV too high on germanium. Barriers for holes were 0.7 eV too high on average, and Al₂O₃'s and HfO₂'s on silicon 0.9 to 2.3 eV too high. Nine of the alloy channels weren't compared, SiGe among them. The channel's gap, which the barrier for electrons subtracts, is unchecked, as are the density, the permittivity and the bonds.", "properties": {}}, "known_limit": "Where our DFT code holds a lanthanide's 4f shell in the core, it uses pslibrary's PAW files with an added f projector. That projector was set by agreement with VASP, so a repeat in VASP isn't wholly independent.", "caveats": ["The potential feels no long-range field, and it sets where the ions near the interface end up, and so the interface's dipole. Melting eight pairs again in r²SCAN moved their mean barriers by up to 0.7 eV, and the standard errors leave that out.", "A stack has a gap if r²SCAN gives it over 0.3 eV at its one k-point. The others are averaged in, and the mean is unsound if they are the majority.", "The learned potential treated Tb as Y. DFT has Tb with its 4f shell in the core, so the edges leave out any 4f levels.", "By our own rule, a cell is partly crystallised if its cations' strongest Bragg peak is over half a perfect crystal's. Glassy ones have 0.15 to 0.4 of it, and some lie between.", "The hybrid's gaps of these glasses can miss those of real films by about 2 eV either way. Silica's is 9.9 eV against a measured 8.9 (Afanas'ev and Stesmans, 2000)."], "this_stack": {"electron_barrier_ev": 2.749, "hole_barrier_ev": 2.413, "r2scan_gap_at_one_k_point_ev": 1.16}, "mean_of_all_stacks": {"electron_barrier_ev": 2.383, "hole_barrier_ev": 2.779, "percent_with_a_gap": 90.0}, "partly_crystallised": false, "strongest_bragg_peak_of_the_cations": 0.364, "mean_atom_of_the_channel_faces": {"bonds_to_insulator_anions": 2.0, "bonds_to_insulator_cations": 0.0, "bonds_along_the_face": 0.0, "share_with_under_four_bonds": 0.0}, "largest_force_left_ev_angstrom": 0.071, "quench_ps": 13.8, "structure_from_learned_potential": {"lattice_angstrom": [[11.106, 0.0, 0.0], [0.0, 11.106, 0.0], [0.0, 0.0, 31.846]], "sites_fractional": [["Si", 0.9764, 0.9884, 0.4416], ["Ge", 0.2604, 0.2878, 0.4398], ["Si", 0.0034, 0.4845, 0.4245], ["Ge", 0.2851, 0.773, 0.4431], ["Si", 0.4926, 0.9863, 0.4373], ["Ge", 0.7857, 0.2757, 0.4296], ["Si", 0.4997, 0.4708, 0.4465], ["Ge", 0.7653, 0.775, 0.4296], ["Si", 0.1383, 0.3782, 0.3852], ["Ge", 0.3766, 0.1314, 0.3989], ["Si", 0.1272, 0.8816, 0.4], ["Ge", 0.3975, 0.6223, 0.3998], ["Si", 0.6224, 0.3779, 0.3941], ["Ge", 0.8914, 0.1226, 0.3903], ["Si", 0.6222, 0.8868, 0.389], ["Ge", 0.8825, 0.6281, 0.3898], ["Si", 0.0099, 0.2509, 0.3469], ["Ge", 0.2479, 0.0056, 0.3526], ["Si", 0.0117, 0.7565, 0.3504], ["Ge", 0.2614, 0.5142, 0.3489], ["Si", 0.5032, 0.2479, 0.3512], ["Ge", 0.7516, 0.0075, 0.3475], ["Si", 0.5053, 0.7495, 0.3499], ["Ge", 0.7455, 0.5034, 0.349], ["Si", 0.1223, 0.125, 0.3052], ["Ge", 0.3778, 0.375, 0.3052], ["Si", 0.1223, 0.625, 0.3052], ["Ge", 0.3778, 0.875, 0.3052], ["Si", 0.6223, 0.125, 0.3052], ["Ge", 0.8778, 0.375, 0.3052], ["Si", 0.6223, 0.625, 0.3052], ["Ge", 0.8778, 0.875, 0.3052], ["Si", 0.0027, 0.0, 0.2616], ["Ge", 0.2472, 0.25, 0.2616], ["Si", 0.0027, 0.5, 0.2616], ["Ge", 0.2472, 0.75, 0.2616], ["Si", 0.5027, 0.0, 0.2616], ["Ge", 0.7472, 0.25, 0.2616], ["Si", 0.5027, 0.5, 0.2616], ["Ge", 0.7472, 0.75, 0.2616], ["Si", 0.1223, 0.375, 0.218], ["Ge", 0.3778, 0.125, 0.218], ["Si", 0.1223, 0.875, 0.218], ["Ge", 0.3778, 0.625, 0.218], ["Si", 0.6223, 0.375, 0.218], ["Ge", 0.8778, 0.125, 0.218], ["Si", 0.6223, 0.875, 0.218], ["Ge", 0.8778, 0.625, 0.218], ["Si", 0.0027, 0.25, 0.1744], ["Ge", 0.2472, 0.0, 0.1744], ["Si", 0.0027, 0.75, 0.1744], ["Ge", 0.2472, 0.5, 0.1744], ["Si", 0.5027, 0.25, 0.1744], ["Ge", 0.7472, 0.0, 0.1744], ["Si", 0.5027, 0.75, 0.1744], ["Ge", 0.7472, 0.5, 0.1744], ["Si", 0.1223, 0.125, 0.1308], ["Ge", 0.3778, 0.375, 0.1308], ["Si", 0.1223, 0.625, 0.1308], ["Ge", 0.3778, 0.875, 0.1308], ["Si", 0.6223, 0.125, 0.1308], ["Ge", 0.8778, 0.375, 0.1308], ["Si", 0.6223, 0.625, 0.1308], ["Ge", 0.8778, 0.875, 0.1308], ["Si", 0.0026, 0.9997, 0.0856], ["Ge", 0.2501, 0.2483, 0.0876], ["Si", 0.9988, 0.5057, 0.0868], ["Ge", 0.2442, 0.7533, 0.0837], ["Si", 0.4997, 0.0037, 0.0853], ["Ge", 0.7423, 0.2525, 0.084], ["Si", 0.5059, 0.4979, 0.0871], ["Ge", 0.7472, 0.7479, 0.0888], ["Si", 0.1225, 0.3769, 0.0474], ["Ge", 0.3802, 0.135, 0.0392], ["Si", 0.1155, 0.8788, 0.0367], ["Ge", 0.3852, 0.6242, 0.0449], ["Si", 0.616, 0.3797, 0.0375], ["Ge", 0.8753, 0.1242, 0.0426], ["Si", 0.6223, 0.8696, 0.0462], ["Ge", 0.8739, 0.6312, 0.0421], ["Si", 0.0123, 0.2466, 0.0049], ["Ge", 0.2268, 0.0353, 0.9941], ["Si", 0.9626, 0.776, 0.9951], ["Ge", 0.2586, 0.491, 0.0039], ["Si", 0.4725, 0.2826, 0.991], ["Ge", 0.7538, 0.9813, 0.0008], ["Si", 0.5216, 0.733, 0.0014], ["Ge", 0.7311, 0.5262, 0.9944], ["O", 0.5123, 0.7662, 0.7488], ["O", 0.3673, 0.1791, 0.68], ["O", 0.8736, 0.1579, 0.6755], ["O", 0.9095, 0.0188, 0.7596], ["O", 0.2064, 0.188, 0.8703], ["O", 0.5561, 0.3943, 0.6669], ["Tb", 0.6407, 0.1674, 0.5253], ["O", 0.9463, 0.32, 0.9677], ["O", 0.2906, 0.0157, 0.9437], ["O", 0.9899, 0.7061, 0.9516], ["Si", 0.1982, 0.9927, 0.7794], ["O", 0.5876, 0.832, 0.6561], ["O", 0.2592, 0.5202, 0.7196], ["O", 0.3816, 0.3891, 0.4575], ["Tb", 0.9599, 0.8288, 0.7556], ["Tb", 0.4111, 0.3813, 0.7205], ["Tb", 0.1881, 0.2969, 0.8099], ["O", 0.7997, 0.9241, 0.6281], ["Tb", 0.1618, 0.6109, 0.8298], ["O", 0.9395, 0.6714, 0.6407], ["O", 0.9799, 0.7273, 0.8165], ["O", 0.0241, 0.0102, 0.8929], ["Si", 0.484, 0.1241, 0.7029], ["O", 0.1668, 0.567, 0.5383], ["O", 0.8201, 0.6849, 0.8736], ["Tb", 0.8797, 0.8692, 0.5296], ["O", 0.093, 0.9703, 0.8141], ["Tb", 0.4695, 0.4646, 0.8263], ["O", 0.3625, 0.2971, 0.7807], ["O", 0.9102, 0.3817, 0.444], ["O", 0.4375, 0.566, 0.8971], ["O", 0.7395, 0.7271, 0.5595], ["Tb", 0.9326, 0.0647, 0.6204], ["O", 0.2513, 0.7478, 0.4969], ["O", 0.9557, 0.4578, 0.5233], ["O", 0.3704, 0.8621, 0.8824], ["O", 0.7266, 0.4021, 0.5577], ["O", 0.5303, 0.4801, 0.76], ["O", 0.2712, 0.449, 0.8475], ["O", 0.3078, 0.6905, 0.7959], ["O", 0.2862, 0.8168, 0.6656], ["Tb", 0.4953, 0.9669, 0.9271], ["Tb", 0.6556, 0.6276, 0.7615], ["O", 0.5497, 0.2199, 0.7342], ["O", 0.6918, 0.2121, 0.8152], ["Tb", 0.3135, 0.6997, 0.9208], ["O", 0.5624, 0.0308, 0.4789], ["O", 0.7015, 0.5823, 0.6839], ["Si", 0.797, 0.3117, 0.5914], ["Tb", 0.25, 0.004, 0.69], ["O", 0.1468, 0.7513, 0.8837], ["O", 0.4447, 0.7988, 0.9648], ["O", 0.1141, 0.4694, 0.7822], ["O", 0.9176, 0.2408, 0.5725], ["Tb", 0.9567, 0.8262, 0.8934], ["Tb", 0.9168, 0.0786, 0.8266], ["O", 0.7058, 0.7324, 0.4788], ["O", 0.4704, 0.2812, 0.8585], ["O", 0.78, 0.7824, 0.7366], ["O", 0.6047, 0.9443, 0.8049], ["Tb", 0.3328, 0.7094, 0.7262], ["Tb", 0.5041, 0.154, 0.8044], ["Tb", 0.7535, 0.7316, 0.6296], ["Si", 0.1187, 0.5017, 0.7328], ["Tb", 0.7795, 0.5734, 0.5199], ["Si", 0.0445, 0.5675, 0.5111], ["O", 0.6044, 0.8334, 0.8817], ["O", 0.405, 0.624, 0.5487], ["Si", 0.2692, 0.6736, 0.5409], ["O", 0.9891, 0.0516, 0.4867], ["O", 0.6665, 0.4366, 0.8602], ["O", 0.7084, 0.9792, 0.5429], ["O", 0.5802, 0.5025, 0.4879], ["O", 0.9796, 0.5221, 0.8592], ["Si", 0.6607, 0.9424, 0.8532], ["O", 0.0391, 0.6244, 0.724], ["O", 0.4424, 0.0026, 0.7268], ["O", 0.4925, 0.8862, 0.5783], ["O", 0.4534, 0.6063, 0.6782], ["O", 0.1993, 0.5728, 0.9614], ["Si", 0.8921, 0.6206, 0.8356], ["Tb", 0.0907, 0.8043, 0.6244], ["Tb", 0.6594, 0.2541, 0.8868], ["O", 0.6186, 0.6426, 0.9777], ["O", 0.8173, 0.5605, 0.7977], ["O", 0.4955, 0.2734, 0.5435], ["Tb", 0.9025, 0.5119, 0.683], ["O", 0.5133, 0.238, 0.9452], ["Tb", 0.4257, 0.7448, 0.6206], ["O", 0.0814, 0.5517, 0.4611], ["O", 0.7835, 0.5059, 0.9428], ["O", 0.3215, 0.0006, 0.8079], ["O", 0.8218, 0.3489, 0.7337], ["Tb", 0.2159, 0.9834, 0.8732], ["O", 0.9878, 0.2475, 0.7975], ["O", 0.1076, 0.1503, 0.9809], ["O", 0.8757, 0.8818, 0.4519], ["O", 0.1614, 0.2669, 0.4812], ["O", 0.5891, 0.0612, 0.8731], ["O", 0.0016, 0.9119, 0.5769], ["Tb", 0.5206, 0.4517, 0.5554], ["O", 0.2407, 0.7506, 0.5829], ["Tb", 0.9806, 0.2581, 0.5059], ["O", 0.869, 0.8807, 0.9778], ["Tb", 0.6279, 0.9956, 0.6134], ["O", 0.5809, 0.5826, 0.6122], ["Tb", 0.6392, 0.6134, 0.8926], ["O", 0.7077, 0.1932, 0.5991], ["O", 0.8672, 0.2345, 0.8751], ["Tb", 0.8195, 0.3576, 0.8083], ["Tb", 0.712, 0.2658, 0.685], ["O", 0.174, 0.1123, 0.7496], ["O", 0.1278, 0.3737, 0.9163], ["O", 0.8054, 0.9384, 0.8552], ["O", 0.6014, 0.0846, 0.6749], ["Si", 0.5742, 0.5381, 0.6614], ["Tb", 0.03, 0.2058, 0.912], ["O", 0.7807, 0.2321, 0.4831], ["Tb", 0.3191, 0.3423, 0.9038], ["O", 0.191, 0.882, 0.7447], ["Tb", 0.9953, 0.5044, 0.9315], ["O", 0.8197, 0.3842, 0.6351], ["O", 0.0848, 0.9863, 0.6557], ["Tb", 0.4553, 0.8045, 0.8201], ["O", 0.6629, 0.0189, 0.9589], ["O", 0.9553, 0.6833, 0.5149], ["O", 0.0576, 0.3935, 0.7049], ["O", 0.5714, 0.6458, 0.8252], ["Tb", 0.9791, 0.1977, 0.7299], ["O", 0.4137, 0.8722, 0.4565], ["Tb", 0.5756, 0.8477, 0.5206], ["Tb", 0.6277, 0.9006, 0.7215], ["O", 0.3583, 0.3757, 0.9788]]}, "structure_after_r2scan": {"lattice_angstrom": [[11.106, 0.0, 0.0], [0.0, 11.106, 0.0], [0.0, 0.0, 31.846]], "sites_fractional": [["Si", 0.9728, 0.9839, 0.4413], ["Ge", 0.2568, 0.2856, 0.4391], ["Si", 0.9994, 0.4811, 0.4243], ["Ge", 0.2825, 0.77, 0.4426], ["Si", 0.4897, 0.9827, 0.4363], ["Ge", 0.7828, 0.2724, 0.4289], ["Si", 0.4955, 0.4669, 0.4454], ["Ge", 0.7619, 0.7717, 0.4288], ["Si", 0.1362, 0.3767, 0.3849], ["Ge", 0.3738, 0.1297, 0.399], ["Si", 0.1258, 0.8782, 0.4004], ["Ge", 0.3945, 0.6211, 0.4001], ["Si", 0.6205, 0.3745, 0.394], ["Ge", 0.8902, 0.1209, 0.3903], ["Si", 0.6208, 0.8842, 0.3886], ["Ge", 0.8801, 0.6265, 0.3899], ["Si", 0.0083, 0.2497, 0.3466], ["Ge", 0.2463, 0.0029, 0.3523], ["Si", 0.01, 0.755, 0.3503], ["Ge", 0.2602, 0.5125, 0.3486], ["Si", 0.5008, 0.2459, 0.3507], ["Ge", 0.7505, 0.0054, 0.3472], ["Si", 0.5029, 0.748, 0.3495], ["Ge", 0.7443, 0.501, 0.3488], ["Si", 0.1223, 0.125, 0.3052], ["Ge", 0.3778, 0.375, 0.3052], ["Si", 0.1223, 0.625, 0.3052], ["Ge", 0.3778, 0.875, 0.3052], ["Si", 0.6223, 0.125, 0.3052], ["Ge", 0.8778, 0.375, 0.3052], ["Si", 0.6223, 0.625, 0.3052], ["Ge", 0.8778, 0.875, 0.3052], ["Si", 0.0027, 0.0, 0.2616], ["Ge", 0.2472, 0.25, 0.2616], ["Si", 0.0027, 0.5, 0.2616], ["Ge", 0.2472, 0.75, 0.2616], ["Si", 0.5027, 0.0, 0.2616], ["Ge", 0.7472, 0.25, 0.2616], ["Si", 0.5027, 0.5, 0.2616], ["Ge", 0.7472, 0.75, 0.2616], ["Si", 0.1223, 0.375, 0.218], ["Ge", 0.3778, 0.125, 0.218], ["Si", 0.1223, 0.875, 0.218], ["Ge", 0.3778, 0.625, 0.218], ["Si", 0.6223, 0.375, 0.218], ["Ge", 0.8778, 0.125, 0.218], ["Si", 0.6223, 0.875, 0.218], ["Ge", 0.8778, 0.625, 0.218], ["Si", 0.0027, 0.25, 0.1744], ["Ge", 0.2472, 0.0, 0.1744], ["Si", 0.0027, 0.75, 0.1744], ["Ge", 0.2472, 0.5, 0.1744], ["Si", 0.5027, 0.25, 0.1744], ["Ge", 0.7472, 0.0, 0.1744], ["Si", 0.5027, 0.75, 0.1744], ["Ge", 0.7472, 0.5, 0.1744], ["Si", 0.1223, 0.125, 0.1308], ["Ge", 0.3778, 0.375, 0.1308], ["Si", 0.1223, 0.625, 0.1308], ["Ge", 0.3778, 0.875, 0.1308], ["Si", 0.6223, 0.125, 0.1308], ["Ge", 0.8778, 0.375, 0.1308], ["Si", 0.6223, 0.625, 0.1308], ["Ge", 0.8778, 0.875, 0.1308], ["Si", 0.0005, 0.0004, 0.0861], ["Ge", 0.2499, 0.2482, 0.088], ["Si", 0.9987, 0.5047, 0.0873], ["Ge", 0.243, 0.7539, 0.0846], ["Si", 0.499, 0.0033, 0.0859], ["Ge", 0.7411, 0.253, 0.0848], ["Si", 0.504, 0.4984, 0.0874], ["Ge", 0.7472, 0.7477, 0.0893], ["Si", 0.1208, 0.3751, 0.0479], ["Ge", 0.3778, 0.132, 0.0396], ["Si", 0.1134, 0.8773, 0.0376], ["Ge", 0.3812, 0.6243, 0.0455], ["Si", 0.613, 0.3772, 0.038], ["Ge", 0.8719, 0.1239, 0.0435], ["Si", 0.6216, 0.8699, 0.0471], ["Ge", 0.8733, 0.6288, 0.0426], ["Si", 0.01, 0.2443, 0.006], ["Ge", 0.2225, 0.0327, 0.9957], ["Si", 0.9608, 0.7751, 0.9967], ["Ge", 0.256, 0.4885, 0.0049], ["Si", 0.468, 0.2794, 0.9923], ["Ge", 0.7519, 0.9803, 0.0017], ["Si", 0.5202, 0.7332, 0.0034], ["Ge", 0.7274, 0.5247, 0.9963], ["O", 0.5102, 0.758, 0.7494], ["O", 0.3635, 0.1693, 0.68], ["O", 0.8675, 0.1474, 0.6751], ["O", 0.9068, 0.0102, 0.7594], ["O", 0.1984, 0.183, 0.8711], ["O", 0.551, 0.385, 0.6655], ["Tb", 0.6378, 0.1619, 0.5252], ["O", 0.9415, 0.3149, 0.9688], ["O", 0.283, 0.0088, 0.9451], ["O", 0.9885, 0.705, 0.9533], ["Si", 0.1966, 0.984, 0.7796], ["O", 0.5823, 0.8233, 0.6561], ["O", 0.2538, 0.5134, 0.7214], ["O", 0.377, 0.387, 0.4571], ["Tb", 0.9593, 0.8179, 0.7556], ["Tb", 0.4053, 0.3737, 0.7196], ["Tb", 0.1831, 0.2902, 0.8102], ["O", 0.7943, 0.9143, 0.6274], ["Tb", 0.1601, 0.6045, 0.8324], ["O", 0.934, 0.6618, 0.6409], ["O", 0.9761, 0.7204, 0.818], ["O", 0.0182, 0.0054, 0.8929], ["Si", 0.4797, 0.115, 0.7035], ["O", 0.1604, 0.562, 0.5387], ["O", 0.814, 0.6791, 0.8744], ["Tb", 0.8746, 0.8611, 0.5292], ["O", 0.0903, 0.9594, 0.8138], ["Tb", 0.4647, 0.4574, 0.8263], ["O", 0.3576, 0.2909, 0.7805], ["O", 0.9052, 0.3799, 0.4438], ["O", 0.428, 0.5671, 0.8978], ["O", 0.7347, 0.7187, 0.5583], ["Tb", 0.9282, 0.0553, 0.6195], ["O", 0.2494, 0.7415, 0.4964], ["O", 0.9508, 0.4516, 0.5235], ["O", 0.3686, 0.8585, 0.8839], ["O", 0.7207, 0.3927, 0.5572], ["O", 0.5251, 0.4718, 0.7596], ["O", 0.2668, 0.4404, 0.8481], ["O", 0.3056, 0.6813, 0.7971], ["O", 0.2816, 0.8083, 0.6654], ["Tb", 0.4913, 0.9677, 0.9282], ["Tb", 0.6533, 0.6186, 0.7616], ["O", 0.5444, 0.2123, 0.7342], ["O", 0.6824, 0.2089, 0.8156], ["Tb", 0.3092, 0.7009, 0.9238], ["O", 0.5595, 0.026, 0.4782], ["O", 0.6961, 0.5724, 0.6841], ["Si", 0.7915, 0.3035, 0.5912], ["Tb", 0.2455, 0.9957, 0.6898], ["O", 0.1443, 0.7521, 0.8852], ["O", 0.4449, 0.7995, 0.9666], ["O", 0.1062, 0.466, 0.7839], ["O", 0.9109, 0.2321, 0.5718], ["Tb", 0.9526, 0.8202, 0.8941], ["Tb", 0.9168, 0.0689, 0.8267], ["O", 0.7027, 0.7269, 0.4778], ["O", 0.4631, 0.2724, 0.859], ["O", 0.7783, 0.7726, 0.7367], ["O", 0.6016, 0.9369, 0.8052], ["Tb", 0.3303, 0.7016, 0.7267], ["Tb", 0.4968, 0.1461, 0.804], ["Tb", 0.7477, 0.7211, 0.6286], ["Si", 0.1133, 0.4966, 0.7344], ["Tb", 0.7731, 0.5652, 0.5179], ["Si", 0.0393, 0.5609, 0.5109], ["O", 0.6, 0.828, 0.8823], ["O", 0.3978, 0.6148, 0.5492], ["Si", 0.2638, 0.6673, 0.5406], ["O", 0.9861, 0.0446, 0.4869], ["O", 0.6565, 0.4317, 0.8617], ["O", 0.7031, 0.9722, 0.5429], ["O", 0.5754, 0.4969, 0.4874], ["O", 0.9757, 0.518, 0.8617], ["Si", 0.6564, 0.9362, 0.8535], ["O", 0.0348, 0.6194, 0.7246], ["O", 0.4384, 0.9948, 0.7281], ["O", 0.4891, 0.8757, 0.5774], ["O", 0.4484, 0.5952, 0.6784], ["O", 0.1929, 0.5685, 0.9628], ["Si", 0.8879, 0.6139, 0.8371], ["Tb", 0.0859, 0.7935, 0.6252], ["Tb", 0.6537, 0.2474, 0.8871], ["O", 0.6155, 0.641, 0.9802], ["O", 0.814, 0.5523, 0.7993], ["O", 0.4889, 0.2652, 0.5429], ["Tb", 0.8977, 0.5033, 0.6834], ["O", 0.5053, 0.2298, 0.9465], ["Tb", 0.421, 0.7345, 0.6198], ["O", 0.0788, 0.544, 0.4614], ["O", 0.7783, 0.5026, 0.9449], ["O", 0.318, 0.9948, 0.8087], ["O", 0.8177, 0.3386, 0.734], ["Tb", 0.2113, 0.9766, 0.8738], ["O", 0.9841, 0.2392, 0.7974], ["O", 0.1037, 0.1464, 0.9824], ["O", 0.8712, 0.8783, 0.4513], ["O", 0.1581, 0.2627, 0.4805], ["O", 0.585, 0.0549, 0.8732], ["O", 0.9975, 0.9005, 0.5771], ["Tb", 0.5155, 0.4441, 0.555], ["O", 0.236, 0.7455, 0.5823], ["Tb", 0.9762, 0.2515, 0.5053], ["O", 0.8674, 0.8794, 0.9797], ["Tb", 0.6214, 0.9869, 0.6131], ["O", 0.5775, 0.5757, 0.6122], ["Tb", 0.6328, 0.6087, 0.8936], ["O", 0.7016, 0.186, 0.5993], ["O", 0.8614, 0.2302, 0.8744], ["Tb", 0.8163, 0.3488, 0.8086], ["Tb", 0.7064, 0.2568, 0.6848], ["O", 0.1707, 0.103, 0.75], ["O", 0.124, 0.3694, 0.9179], ["O", 0.8006, 0.9329, 0.8559], ["O", 0.597, 0.075, 0.6754], ["Si", 0.5696, 0.5286, 0.6611], ["Tb", 0.0234, 0.2014, 0.9124], ["O", 0.7761, 0.2282, 0.4822], ["Tb", 0.3147, 0.3356, 0.9046], ["O", 0.1928, 0.8729, 0.7451], ["Tb", 0.9907, 0.5008, 0.9335], ["O", 0.8162, 0.3757, 0.6347], ["O", 0.0773, 0.9762, 0.6566], ["Tb", 0.4526, 0.7971, 0.8214], ["O", 0.6635, 0.0195, 0.9593], ["O", 0.9499, 0.6765, 0.5134], ["O", 0.0538, 0.3871, 0.7067], ["O", 0.5688, 0.6382, 0.8256], ["Tb", 0.9756, 0.1881, 0.7295], ["O", 0.4102, 0.8693, 0.4559], ["Tb", 0.5703, 0.8425, 0.5187], ["Tb", 0.6258, 0.893, 0.7216], ["O", 0.3557, 0.3737, 0.9801]]}, "definitions": "The barrier for holes is the channel's valence edge less the insulator's, and that for electrons is the insulator's conduction edge less the channel's. By our own rule, the glass's valence edge passes over one filled level for every 20 anions, which in oxides usually puts it 0.2 to 0.7 eV under the highest, and with nitrogen can put it further. Its conduction edge passes over up to as many empty levels that are spread over fewer than ten atoms.", "run_times": ["r²SCAN and HSE06 on the channel's crystal in our DFT code (8 atoms): 40 s on 16 vCPUs (AMD EPYC).", "melt, quench and vibrations of the glass with PET-MAD, 6 runs (104 atoms): 1,886 to 2,023 s each on 4 vCPUs (AMD EPYC).", "r²SCAN relaxation of the glass in our DFT code, 6 runs (104 atoms): 145 to 637 s each on 16 vCPUs (AMD EPYC, Intel Xeon).", "levels of the glass in our DFT code, once with HSE06 and twice with dielectric-dependent PBE0, 6 runs (104 atoms): 287 to 531 s each on 16 vCPUs (Intel Xeon).", "melt and quench of the insulator on the channel with PET-MAD, 10 runs (221 atoms): 1,000 to 1,328 s each on 16 vCPUs (AMD EPYC).", "r²SCAN relaxation of the stack in our DFT code, 10 runs (221 atoms): 140 to 437 s each on 16 vCPUs (AMD EPYC, Intel Xeon)."]}